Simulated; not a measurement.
{"formula": "MnS", "space_group": "F-43m", "property": "relaxed structure and formation energy", "method": {"name": "r²SCAN", "program": "dft", "known_error": "On compounds other than oxides and halides in our tests, it missed measured formation enthalpies by 0.06 eV per atom and volumes by 1.6% on average. Its competing phases and elements may have used one too. Put on one zero, their energies agreed within 0.13 meV per atom in nine of ten, but about one magnetic run in fifty ended in another state."}, "notes": ["A learned potential took the relaxation's first steps, and DFT finished it. No distortion of lower symmetry was looked for, except any that an order of spins or orbitals brings, so the crystal may be unstable against one.", "The hull is built from a list of measured and predicted phases of these elements, in the same method. Most of those were relaxed by a learned potential and then loosely by DFT, which in a few left the potential's cell as it was.", "In our tests the cohesive energies of 22 transition metals missed by 0.4 eV per atom on average, and a compound carries its elements' errors in proportion.", "The formation energy is relative to antiferromagnetic δ-Mn (lower in r²SCAN than its usual form) and orthorhombic S₈.", "Its gap is called direct or indirect in the zone of the magnetic cell, which is 4 times as large as the crystal's primitive cell and folds its bands.", "r²SCAN can choose the wrong magnetic order, or give one to a crystal that really has none."], "caution": "Some of these results are doubtful; see the notes after them.", "values": {"formation_energy_eV_per_atom": -1.12, "energy_above_hull_meV_per_atom": 0, "cohesive_energy_eV_per_atom": 4.21, "band_gap_eV": 2.08, "gap_is_direct": false, "least_direct_gap_eV": 2.17, "density_g_per_cm3": 3.4, "volume_Å3_per_atom": 21.27, "magnetic_order": "antiferromagnetic", "kind_of_order_is_decided_in_this_method": true, "net_moment_μB_per_formula_unit": 0.0, "dimensions_of_bonding": 3, "is_polar": false, "nearest_neighbours_Å": {"Mn–S": 2.4}, "neighbours": {"Mn": "4 S at 2.40 Å [MnS₄ tetrahedron]", "S": "4 Mn at 2.40 Å"}, "shortest_distances_of_other_pairs_Å": {"Mn–Mn": 3.92}, "lowest_mixture_of_other_formulas": [{"formula": "Mn17S18", "space_group": "R-3m", "share_of_atoms": 0.972, "formation_energy_eV_per_atom": -1.05, "structure_is_by_analogy": true}, {"formula": "Mn", "share_of_atoms": 0.028}], "energy_above_that_mixture_meV_per_atom": -99}, "measured": ["Measured at an unlisted temperature: a = 5.600 Å (Wyckoff, Crystal Structures, volume 1, 1963; COD 9008854). The relaxed volume is 3.1% smaller.", "The measured magnetic order is antiferromagnetic, in a type-III face-centred cubic pattern, at low temperature (quoted by Hines et al., Journal of Physics: Condensed Matter, 1997).", "The measured Néel temperature is 100 K (quoted by Alanazi et al., ACS Omega, 2021).", "A measured gap includes the effects of vibrations and of spin–orbit coupling, which usually narrow it, and an optical one is lower again by the exciton's binding. Where the gap is indirect, a value that isn't said to be direct or indirect may be the lowest direct gap.", "A real order can be non-collinear, or repeat over a longer distance than any of the few arrangements that are calculated.", "Measured on MnS (Fm-3m): cohesive energy 4.03 eV per atom.", "Measured on MnS (Fm-3m): cohesive energy 773.7 kJ/mol, or 4.009 eV per atom (298.15 K, atomisation enthalpy at 298 K).", "Measured on MnS (phase not stated): cohesive energy 185 kcal/mol (four-coordinate structure).", "Measured: density 3.3 g/cm³ (β).", "Measured: density 3.289 g/cm³ (β).", "Measured: density 3.265 g/cm³ (cubic, F-43m, theoretical (X-ray) density).", "Measured: formation enthalpy -47.6 kcal/mol (β, sphalerite, 298 K).", "Measured: formation enthalpy -47.6 kcal/mol, or -1.03 eV/atom (β, sphalerite, 298 K).", "Measured: volume 21.95 Å³/atom (diffraction)."], "structure": {"cell": {"a": 5.541}, "sites": [["Mn", "4a", 0, 0, 0], ["S", "4c", 0.25, 0.25, 0.25]], "relaxed_in": "r²SCAN", "before_relaxation": {"source": "a measured one from the Crystallography Open Database", "space_group": "F-43m", "cell": {"a": 5.6}, "sites": [["Mn", "4a", 0, 0, 0], ["S", "4c", 0.25, 0.25, 0.25]]}}, "notes_on_the_results": {"notes": ["Through its 4 S, Mn shares corners with 12 Mn (Mn–S–Mn 109°).", "Another structure of this formula, one from the Materials Project in space group P6_3mc, lies 4 meV per atom above the crystal, which counts as a tie, and has nearly the same volume.", "Another structure of this formula, a measured one (COD 9008675) in space group Fm-3m, lies 45 meV per atom above the crystal.", "The relaxed crystal is itself among the listed phases, one from the Materials Project, and the Materials Project or the COD lists a sample in its space group.", "This formula's usual form at room temperature is the measured one in space group Fm-3m, though that isn't the lowest in this calculation.", "In its magnetic order, a distortion strains the crystal by up to 0.5%, which is averaged out in the structure that is given.", "Without a U, the gap in r²SCAN of a compound with moments on an open d shell can be several times too narrow."]}, "run_times": {"relaxation_and_ground_state": ["r²SCAN single point, 12 runs (spin-polarised): from 3 s (2 atoms, 6×6×6 k-mesh) to 24 s (2 atoms, 14×14×14 k-mesh) on 4 vCPUs, summing to 95 s.", "r²SCAN relaxation, 3 runs (spin-polarised): from 6 s (2 atoms, 432 k-points, 4 steps) to 7 s (4 atoms, 96 k-points, 5 steps) on 4 vCPUs, summing to 20 s.", "r²SCAN single point with band energies, 2 runs (8 atoms, 256 k-points, spin-polarised): 9 s (bands at 11 k-points) and 69 s (bands at 62 k-points) on 4 vCPUs.", "Together these used 13 vCPU-minutes."]}}